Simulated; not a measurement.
{"formula": "Fe3Ga4", "space_group": "C2/m", "property": "surface energy and work function", "of": {"face": "(1 1 -1)", "terminations": ["FeGa, with FeGa at 0.51 Å and Ga at 0.86 Å beneath it as cut", "Fe, with FeGa at 0.44 Å beneath it as cut"]}, "method": {"name": "r²SCAN on a slab", "program": "dft", "known_error": "In our r²SCAN tests on four faces of Fe and Ni, work functions were 0.25 to 1.0 eV too low, and Fe's mean surface energy matched measurement; other magnets' are untested."}, "notes": ["The slab was started in the crystal's magnetic order, and no other was tried at the face.", "The surface stress is rough: in our test on one face of a metal, it went from 0.8 to 1.9 N/m with the mesh and the thickness.", "The moments are sizes, for each element's outermost atoms, however deep those lie. Each is within a sphere whose radius is about 0.4 of its atom's shortest bond, so a change in that bond at the face changes the value by that alone.", "The slab's two sides differ, so its energy and stress are their means, and any pair of numbers is in the order of the terminations.", "The slab is bare and stoichiometric. A learned potential (PET-OMat) chose its cut and starting positions, from which r²SCAN relaxed it, with its middle held. A reconstruction may have been missed, and no other thickness was tried.", "The remaining notes are on the crystal's structure and ground state.", "r²SCAN can give a metal moments that are too large, or that the real one lacks, and can choose the wrong order."], "structure": {"cell": {"a": 10.076, "b": 7.623, "c": 7.807, "beta": 106.39}, "sites": [["Fe", "2a", 0, 0, 0], ["Fe", "4i", 0.2213, 0, 0.6398], ["Fe", "4i", 0.4914, 0, 0.3056], ["Fe", "8j", 0.136, 0.2018, 0.8474], ["Ga", "4i", 0.0406, 0, 0.3477], ["Ga", "4i", 0.2665, 0, 0.081], ["Ga", "8j", 0.1086, 0.2965, 0.1513], ["Ga", "8j", 0.1467, 0.3159, 0.5466]], "relaxed_in": "r²SCAN", "starting_structure": "a measured one from the Crystallography Open Database", "slab": {"atoms": 84, "thickness_A": 10.3, "surface_cell": {"a": 6.32, "b": 17.74, "gamma": 89.8}}}, "values": {"mean_surface_energy_J_per_m2": 1.49, "work_function_eV": [4.11, 4.1], "mean_tensile_surface_stress_averaged_over_directions_N_per_m": 0.9, "outer_atoms_move_out_from_slab_middle_A": [{"Fe": -0.35, "Ga": -0.37}, {"Fe": -0.17}], "moment_within_spheres_of_topmost_atoms_μB": [{"Fe": 2.69}, {"Fe": 2.77}], "their_moment_within_spheres_in_the_crystal_μB": [{"Fe": 2.47}, {"Fe": 2.54}]}, "ground_state": {"method": "r²SCAN", "program": "dft", "energy_above_hull_meV_per_atom": 0, "magnetic_order": "antiferromagnetic"}, "notes_on_the_results": {"notes": ["The cut breaks 28.6 Fe–Ga (2.48 to 2.64 Å), 19.6 Ga–Ga (2.59 to 3.12 Å) and 8.9 Fe–Fe (2.57 to 2.90 Å) bonds per nm², for the two new faces together.", "Another cut of this face gives 1.45 J/m²."]}, "run_times": {"this_property": ["The learned potential PET-OMat, first guess at the structure, which DFT may not use (42 atoms): 8 s on 4 vCPUs (Intel Xeon).", "The learned potential PET-OMat, screening and relaxations of candidate slabs, 3 runs (at most 96 atoms): from 66 s (1 face) to 1.7 min (3 faces) on 16 vCPUs (AMD EPYC), summing to 4.1 min.", "r²SCAN relaxation in a fixed cell, 2 runs (spin-polarised, cell with vacuum, 6 steps): 2.4 min (42 atoms, 36 k-points) and 5.8 min (84 atoms, 18 k-points) on 16 vCPUs (AMD EPYC).", "r²SCAN relaxation in a fixed cell, 2 runs (84 atoms, 18 k-points, spin-polarised, cell with vacuum): 4.0 min (7 steps) and 11 min (9 steps) on 32 vCPUs (AMD EPYC).", "r²SCAN single point, 5 runs (spin-polarised): from 2.4 min (42 atoms, 405 k-points) to 5.4 min (84 atoms, 36 k-points, cell with vacuum) on 16 vCPUs (AMD EPYC), summing to 18 min.", "r²SCAN single point, 2 runs (84 atoms, 36 k-points, spin-polarised, cell with vacuum): 5.9 to 6.3 min each on 32 vCPUs (AMD EPYC).", "Together these used 23 vCPU-hours.", "These runs were for 4 cuts of its faces together."]}}